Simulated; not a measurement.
{"formula": "Ca3Pd7Zn2", "space_group": "R-3m", "property": "optical response and colour of a metal", "method": {"name": "r²SCAN", "program": "dft", "known_error": "In our tests on 21 metals, its reflectance near 633 nm missed the measured one by 4 percentage points in the median, but by 19 to 28 in copper, TiN and AuAl₂, and in an earlier test by 38 in VN."}, "notes": ["The spectrum is that of independent particles, without local fields or spin–orbit coupling. The free electrons' damping isn't calculated, but taken as 0.1 eV. The transitions between bands are smeared by 0.1 eV, and their lifetimes, which would smooth peaks and dips, are left out.", "A reflectance is a flat surface's at normal incidence, and the colour is that of its mirror reflection in daylight. They and ε are means over polarisations. The film is free-standing and has that mean ε, and the sunlight is AM1.5G. The sphere is far smaller than the wavelength, and a value for a range is a mean over photon energy.", "The lowest plasmon is taken as the first energy at which ε₁ rises through zero with an ε₂ under 2, or under 5 if that zero is sharp. The strongest peak of energy loss can lie far higher. Over 8 eV ε₁ often grazes zero, so the plasmon can be many eV wide, and another zero could have counted. Its energy hasn't been tested against measurement."], "structure": {"cell": {"a": 5.491, "c": 25.113}, "sites": [["Ca", "3a", 0, 0, 0], ["Ca", "6c", 0, 0, 0.1403], ["Pd", "3b", 0, 0, 0.5], ["Pd", "18h", 0.1658, 0.8342, 0.254], ["Zn", "6c", 0, 0, 0.3335]], "relaxed_in": "r²SCAN", "starting_structure": "a guess, made by putting other elements into another crystal's structure, and relaxing or resizing it with learned potentials"}, "values": {"unscreened_plasma_energy_of_free_electrons_eV": 3.42, "polarisation_of_plasmon_and_onset": "none, as they are those of the mean ε", "lowest_plasmon_eV": 8.13, "interband_onset_eV": null, "reflectance_percent": {"450 nm": 54, "550 nm": 57, "633 nm": 62, "650 nm": 63}, "permittivity_at_633_nm": {"ε1": -8.1, "ε2": 18}, "interband_ε2": {"0.5 eV": 75, "0.75 eV": 38, "1 eV": 34, "1.25 eV": 33, "1.5 eV": 28, "2 eV": 17, "3 eV": 9.5, "5 eV": 4.7}, "plasmonic_quality_−ε1/ε2_at_633_nm": 0.46, "colour_CIELAB": {"L*": 81, "a*": 2, "b*": 3, "C*": 4}, "sunlight_absorbed_by_an_opaque_piece_percent": 39, "daylight_through_a_10_nm_film_percent": 28, "width_of_hyperbolic_range_eV": 0.0, "absorption_of_a_small_sphere_in_water_um2_per_um3": {"400 to 700 nm": 20, "700 to 1350 nm": 4.8}, "mean_interband_ε2_from_800_to_2500_nm": 38}, "ground_state": {"method": "r²SCAN", "program": "dft", "energy_above_hull_meV_per_atom": 0, "magnetic_order": "none"}, "notes_on_the_results": {"notes": ["The mean ε₁ first rises through zero at 1.04 eV, but with an ε₂ of 35 that is too damped to count as a plasmon. The lowest zero that is sharp, or has little loss, is the plasmon at 8.13 eV.", "The mean ε₂ of the transitions between bands is already over 1 at 0.3 eV, the lowest energy that is looked at, so no onset is given. A clear window, in which it stays under 1 just above the plasmon, is looked for only where the plasmon lies under 5 eV.", "At 633 nm, by axis, ε is −5.4 + 18i across c and −13 + 17i along c. Depending on the polarisation, it reflects 58% across c and 70% along c, a contrast of 11 points by the unrounded values.", "The absorption of a small sphere of it in water has no strong, clear peak between 0.5 and 5 eV, but rises to 89 μm² per μm³ by 5 eV. The sphere's plasmon needs ε₁ near −3.5 and a small ε₂.", "From 0.80 eV to 1.14 eV, ε₁ is negative for one polarisation and positive for another. But to count as hyperbolic it has to be larger in size than ε₂ in both, and no such range is 0.05 eV wide. Within that stretch it comes nearest at 0.92 eV, where ε is 2.7 + 35i across c and −13 + 36i along c."]}, "run_times": {"this_property": ["r²SCAN single point with independent-particle optics (12 atoms, 256 k-points, 205 bands, k·p interpolation between the k-points): 1.8 min on 4 vCPUs (AMD EPYC)."]}}